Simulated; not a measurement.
{"formula": "Ta2Pt9In", "space_group": "P4/mmm", "property": "electric field gradients and quadrupole couplings", "method": {"name": "r²SCAN", "program": "dft", "known_error": "These runs use's own PAW data, which differ from the ground state's."}, "notes": ["The gradients are for atoms at rest. Vzz is the tensor's principal value of largest size. A coupling is the size of eQVzz/h, for the isotope's tabulated quadrupole moment Q (Stone, IAEA, INDC(NDS)-0833, 2021). A site's number counts its element's sites in the structure's order.", "Spin–orbit coupling is left out, which can move the gradients at and beside Ta, Pt and In. In our tests it moved some heavy elements' by next to nothing, and Bi's in Bi₂Se₃ by over half."], "caution": "Some of these results are doubtful; see the notes after them.", "values": {"sites": {"Ta": {"Vzz_1e21_V_per_m2": -0.41, "asymmetry": 0.0, "isotope": "181Ta", "quadrupole_coupling_size_MHz": 31.2, "highest_NQR_line_MHz": 6.69}, "Pt1": {"Vzz_1e21_V_per_m2": -9.85, "asymmetry": 0.0, "Vzz_axis": "along c"}, "Pt2": {"Vzz_1e21_V_per_m2": -6.74, "asymmetry": 0.47, "Vzz_axis": "at right angles to c"}, "Pt3": {"Vzz_1e21_V_per_m2": -6.95, "asymmetry": 0.0, "Vzz_axis": "along c"}, "Pt4": {"Vzz_1e21_V_per_m2": -11.2, "asymmetry": 0.05, "Vzz_axis": "at right angles to c"}, "In": {"Vzz_1e21_V_per_m2": 3.29, "asymmetry": 0.0, "isotope": "115In", "quadrupole_coupling_size_MHz": 61.5, "highest_NQR_line_MHz": 10.2}}}, "structure": {"cell": {"a": 3.981, "c": 12.001}, "sites": [["Ta", "2g", 0, 0, 0.3299], ["Pt", "1c", 0.5, 0.5, 0], ["Pt", "2e", 0, 0.5, 0.5], ["Pt", "2h", 0.5, 0.5, 0.3378], ["Pt", "4i", 0, 0.5, 0.1765], ["In", "1a", 0, 0, 0]], "relaxed_in": "r²SCAN", "starting_structure": "a calculated one from the Alexandria database"}, "ground_state": {"method": "r²SCAN", "program": "dft", "energy_above_hull_meV_per_atom": 53, "magnetic_order": "none"}, "notes_on_the_results": {"notes": ["By Löwdin's projections in the DFT code, Pt1's d orbitals hold 9.10 electrons, and dxy + dx²−y² − (dxz + dyz)/2 − dz² is +0.02, with z along the axis of Vzz; Pt3's d orbitals hold 8.93 electrons, and dxy + dx²−y² − (dxz + dyz)/2 − dz² is −0.07, with z along the axis of Vzz; Pt4's d orbitals hold 8.97 electrons, and dxy + dx²−y² − (dxz + dyz)/2 − dz² is −0.05, with z along the axis of Vzz. These counts move charge from anions to cations, so they compare only between sites with like neighbours, and to about 0.03 electron. A positive imbalance makes Vzz more positive, but uneven p orbitals, which aren't counted, often outweigh it.", "The gradient at Pt1, Pt2, Pt3 and Pt4 is what is left of large parts that cancel.", "At Ta and In, a coarser mesh of k-points may change the gradient by up to a quarter, or by 0.04 × 10²¹ V/m² where it is small.", "We haven't compared a gradient at Pt1, Pt2, Pt3 and Pt4 with measurement, so the known error doesn't cover it."]}, "run_times": {"this_property": ["r²SCAN single point with electric field gradients (12 atoms, 972 k-points): 2.0 min on 4 vCPUs (Intel Xeon).", "r²SCAN single point with electric field gradients on a coarser k-mesh as a check (12 atoms, 486 k-points): 54 s on 4 vCPUs (Intel Xeon).", "r²SCAN single point (12 atoms, 486 k-points): 29 s on 4 vCPUs (AMD EPYC).", "Together these used 14 vCPU-minutes."]}}